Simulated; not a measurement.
{"formula": "Sr2FeSbO6", "space_group": "P-1", "property": "Mössbauer parameters", "of": {"nucleus": "121Sb"}, "method": {"name": "r²SCAN", "program": "dft", "known_error": "In our tests its isomer shifts missed 16 measured ones by 0.5 mm/s on average, and its quadrupole couplings missed 83 measured ones of various elements, three of them Sb's, by 10% in the median."}, "notes": ["The parameters are for atoms at rest. Velocities are for the γ ray of 37.13 keV. They are calculated without the U, on the structure and in the magnetic order that r²SCAN+U gave. The coupling is eQVzz, for the ground level's tabulated quadrupole moment Q of −543 mb (Stone, IAEA, INDC(NDS)-0833, 2021).", "The hyperfine field rests on the calculated magnetic order, leaves out its orbital and dipolar parts, and isn't given as a value. At Sb in Pd₂MnSb it was 15% too large (Phys. Rev. C 13, OSTI 7362589).", "The isomer shift is against InSb, from the density at the nucleus by a straight line that is fitted to the measured shifts of 16 sites. In our tests that line put InSb itself at +0.47 mm/s, and not at zero. How well it ranks similar crystals hasn't been tested.", "Spin–orbit coupling is left out, which can move the gradients at and beside Sb. In our tests it moved some heavy elements' by next to nothing, and Bi's in Bi₂Se₃ by over half.", "The gradients are those of the magnetic state, whose order, uneven filling of the orbitals or slight distortion can give a site a gradient or an asymmetry that the structure's symmetry forbids.", "The remaining notes are on the crystal's structure and ground state.", "The crystal's structure is within 0.1 Å of space group C2/m.", "In our tests on oxides, the gap in r²SCAN with a U missed measured ones by 0.5 eV on average, and was about as often too wide as too narrow.", "r²SCAN+U can choose the wrong magnetic order, or give one to a crystal that really has none."], "values": {"sites": {"Sb": {"isomer_shift_mm_per_s": 8.13, "quadrupole_coupling_mm_per_s": -0.25, "Vzz_1e21_V_per_m2": 0.57, "asymmetry": 0.36, "Vzz_axis": "at 36° to its shortest bond (to O)", "contact_hyperfine_field_T": null}}}, "structure": {"cell": {"a": 5.601, "b": 5.602, "c": 5.603, "alpha": 89.69, "beta": 60.04, "gamma": 60.01}, "sites": [["Sr", "2i", 0.4976, 0.7527, 0.2524], ["Fe", "1a", 0, 0, 0], ["Sb", "1g", 0, 0.5, 0.5], ["O", "2i", 0.0017, 0.7751, 0.7185], ["O", "2i", 0.0483, 0.6964, 0.2009], ["O", "2i", 0.4956, 0.2267, 0.2776]], "relaxed_in": "r²SCAN+U (U = 2.5 eV on Fe)", "starting_structure": "a calculated one from the Alexandria database"}, "ground_state": {"method": "r²SCAN+U", "program": "dft", "energy_above_hull_meV_per_atom": 0, "magnetic_order": "antiferromagnetic"}, "notes_on_the_results": {"notes": ["At Sb the calculation gives a contact hyperfine field of size 16.8 T.", "By Löwdin's projections, Sb's valence shell holds 0.92 s and 1.79 p electrons, of which the p orbital along the axis of Vzz holds 0.60 electrons, and the two across it 0.60 each on average. These counts move charge from anions to cations, so they compare only between sites with like neighbours, and to about 0.03 electron. In our tests an imbalance of under 0.2 electron followed the gradient poorly. In a few test crystals an s electron was worth about −19 mm/s of shift, and a p electron +1.", "The remaining notes are on the crystal's structure and ground state.", "The crystal's relaxation began in space group R-3 with 10 atoms in the primitive cell, and didn't keep that symmetry."]}, "run_times": {"this_property": ["r²SCAN single point, 2 runs (20 atoms, spin-polarised): 9 s (36 k-points) and 20 s (150 k-points) on 16 vCPUs (AMD EPYC).", "r²SCAN single point with electric field gradients (20 atoms, 150 k-points, spin-polarised): 38 s on 16 vCPUs (AMD EPYC).", "r²SCAN single point (20 atoms, 150 k-points, spin-polarised): 50 s on 16 vCPUs (AMD EPYC).", "Together these used 31 vCPU-minutes."]}}